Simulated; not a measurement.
{"formula": "Ag2PbPdCl8", "space_group": "P2/m", "property": "band gap", "method": {"name": "HSE06, without phonons or spin–orbit coupling, but for the values that name the coupling", "program": "dft", "known_error": "We have no test on such crystals, and in our tests on nine compounds of Pd, Pt or Ir without moments, none an oxide, fluoride or chloride, HSE06 missed the measured gap by 0.3 eV on average, either way."}, "notes": ["The change that spin–orbit coupling makes to the gap is from HSE06 made self-consistent with it.", "In our tests on five halides of Tl or Pb, HSE06's gap with the coupling was 0.4 to 1.0 eV narrower than the measured one.", "Coordinates of k are in the reciprocal axes of the conventional cell.", "The remaining notes are on the crystal's structure and ground state.", "r²SCAN+rVV10 puts Cu's and Ag's filled d levels too high, so such a compound's gap is typically 1 to 2 eV too narrow, and can close."], "caution": "Some of these results are doubtful; see the notes after them.", "values": {"band_gap_eV": 0.38, "gap_type": "indirect", "valence_top_at": "zone-boundary point k = (0, 0.5, 0.5)", "conduction_bottom_at": "zone-boundary point k = (0.5, 0, 0.5)", "least_direct_gap_eV": 0.73, "least_direct_gap_at": "zone-boundary point k = (0.5, 0, 0.5)", "band_gap_with_spin_orbit_eV": 0.37, "least_direct_gap_with_spin_orbit_eV": 0.74}, "structure": {"cell": {"a": 5.983, "b": 7.996, "c": 6.135, "beta": 89.3}, "sites": [["Ag", "2i", 0, 0.2651, 0], ["Pb", "1g", 0.5, 0, 0.5], ["Pd", "1h", 0.5, 0.5, 0.5], ["Cl", "2m", 0.2265, 0, 0.1374], ["Cl", "2n", 0.2574, 0.5, 0.1918], ["Cl", "4o", 0.2697, 0.2943, 0.6664]], "relaxed_in": "r²SCAN+rVV10", "starting_structure": "a calculated one from the Alexandria database"}, "ground_state": {"method": "r²SCAN+rVV10", "program": "dft", "energy_above_hull_meV_per_atom": 52, "band_gap_eV": 0.0, "band_gap_with_spin_orbit_eV": 0.0, "magnetic_order": "none"}, "notes_on_the_results": {"notes": ["In so narrow a gap the coupling may have inverted the bands, which this calculation doesn't check."]}, "run_times": {"this_property": ["HSE06 single point with band energies, 6 runs (12 atoms): from 8 s (16 k-points, bands at 7 k-points) to 49 s (36 k-points, bands at 7 k-points) on 16 vCPUs, summing to 2.9 min.", "HSE06 single point, 3 runs (12 atoms): from 17 s (16 k-points) to 31 s (60 k-points) on 16 vCPUs (Intel Xeon), summing to 69 s.", "HSE06+SOC single point with band energies, 2 runs (12 atoms, 36 k-points): 1.8 min (bands at 3 k-points) and 2.9 min (bands at 7 k-points) on 32 vCPUs (Intel Xeon).", "Together these used 3.6 vCPU-hours."]}}